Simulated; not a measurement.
{"formula": "CsLiSO4", "space_group": "Pnma", "property": "phonon spectrum", "method": {"name": "harmonic phonons by finite displacements in r²SCAN", "program": "Our DFT code for the forces and phonopy 4.13 for the interpolation, with our own scripts for the force constants and sums", "known_error": "In our tests of r²SCAN, 11 of 136 crystals with a measured structure had an imaginary mode, and in 7 crystals whose lowest mode was at 20i to 73i cm⁻¹, VASP's lay within 9 cm⁻¹ of it."}, "notes": ["The force constants are from frozen waves at 8 distinct wavevectors, on a superlattice that is at least 10 Å across.", "The LO–TO splitting is from Born charges and ε∞ found by perturbation theory in our DFT code with r²SCAN.", "The optical frequencies at Γ are without the shift of the longitudinal modes.", "The zone's boundary is listed only where a wave doubles the cell.", "The dispersion's lines are in the reciprocal axes of the conventional cell, and run from Γ up to the wave that doubles the primitive cell. A point with * is interpolated, which is least sure for the lowest branches, and can make a real mode imaginary. At ζ = 0 the longitudinal modes have their shift for that direction.", "A negative frequency is an imaginary one.", "Wavevectors q are in the reciprocal axes of the conventional cell.", "The remaining notes are on the crystal's structure and ground state.", "The gap in r²SCAN is typically 20 to 30% too narrow, by our tests."], "caution": "Some of these results are doubtful; see the notes after them.", "structure": {"cell": {"a": 8.659, "b": 5.456, "c": 9.567}, "sites": [["Cs", "4c", 0.0034, 0.25, 0.2184], ["Li", "4c", 0.3204, 0.25, 0.9171], ["S", "4c", 0.2091, 0.25, 0.5798], ["O", "4c", 0.0391, 0.25, 0.5783], ["O", "4c", 0.2653, 0.25, 0.7255], ["O", "8d", 0.2316, 0.5291, 0.0071]], "relaxed_in": "r²SCAN", "starting_structure": "a measured one from the Crystallography Open Database"}, "values": {"has_imaginary_modes": true, "most_imaginary_frequency_cm-1": -40, "most_imaginary_at": "q = (1/2, 0, 0)", "highest_frequency_cm-1": 1225, "optical_frequencies_at_gamma_cm-1": [-40, -40, 37, 41, 42, 46, 50, 50, 54, 56, 59, 60, 62, 63, 64, 69, 72, 76, 83, 88, 91, 107, 110, 111, 117, 120, 124, 127, 135, 140, 141, 170, 188, 391, 398, 403, 404, 409, 410, 414, 415, 423, 427, 433, 436, 444, 448, 464, 464, 467, 469, 473, 474, 608, 608, 609, 610, 613, 620, 620, 621, 631, 639, 656, 665, 1019, 1022, 1023, 1025, 1104, 1106, 1109, 1109, 1124, 1129, 1140, 1165, 1166, 1183, 1195, 1204], "highest_longitudinal_frequency_at_gamma_cm-1": 1225, "frequencies_at_zone_boundary_cm-1": {"q = (1/2, 0, 0)": [-40, -40, 30, 30, 32, 32, 48, 48, 49, 49, 55, 55, 58, 58, 60, 60, 64, 64, 72, 72, 79, 79, 88, 88, 106, 106, 107, 107, 120, 120, 134, 134, 144, 144, 179, 179, 395, 395, 406, 406, 413, 413, 420, 420, 426, 426, 434, 434, 445, 445, 465, 465, 473, 473, 480, 480, 608, 608, 610, 610, 618, 618, 621, 621, 636, 636, 661, 661, 1020, 1020, 1024, 1024, 1105, 1105, 1109, 1109, 1127, 1127, 1150, 1150, 1197, 1197, 1212, 1212], "q = (0, 1/2, 1/2)": [-11, -11, 12, 12, 34, 34, 45, 45, 50, 50, 59, 59, 59, 59, 62, 62, 64, 64, 83, 83, 106, 106, 110, 110, 120, 120, 126, 126, 134, 134, 136, 136, 176, 176, 188, 188, 396, 396, 396, 396, 410, 410, 414, 414, 419, 419, 431, 431, 449, 449, 460, 460, 474, 474, 484, 484, 603, 603, 611, 611, 620, 620, 621, 621, 646, 646, 647, 647, 1021, 1021, 1022, 1022, 1120, 1120, 1123, 1123, 1144, 1144, 1149, 1149, 1169, 1169, 1199, 1199], "q = (1/2, 1/2, 1/2)": [-6, -6, -6, -6, 49, 49, 49, 49, 54, 54, 54, 54, 59, 59, 59, 59, 69, 69, 69, 69, 109, 109, 109, 109, 119, 119, 119, 119, 136, 136, 136, 136, 183, 183, 183, 183, 397, 397, 397, 397, 412, 412, 412, 412, 426, 426, 426, 426, 451, 451, 451, 451, 485, 485, 485, 485, 607, 607, 607, 607, 621, 621, 621, 621, 645, 645, 645, 645, 1021, 1021, 1021, 1021, 1121, 1121, 1121, 1121, 1138, 1138, 1138, 1138, 1192, 1192, 1192, 1192], "q = (0, 0, 1/2)": [18, 18, 35, 35, 46, 46, 47, 47, 48, 48, 53, 53, 60, 60, 60, 60, 67, 67, 76, 76, 76, 76, 101, 101, 106, 106, 115, 115, 123, 123, 126, 126, 138, 138, 166, 166, 393, 393, 407, 407, 411, 411, 412, 412, 433, 433, 442, 442, 447, 447, 464, 464, 474, 474, 483, 483, 608, 608, 609, 609, 615, 615, 623, 623, 635, 635, 661, 661, 1021, 1021, 1024, 1024, 1105, 1105, 1109, 1109, 1135, 1135, 1165, 1165, 1189, 1189, 1199, 1199], "q = (1/2, 0, 1/2)": [28, 28, 38, 38, 39, 39, 49, 49, 49, 49, 53, 53, 59, 59, 60, 60, 69, 69, 75, 75, 75, 75, 103, 103, 107, 107, 115, 115, 120, 120, 127, 127, 128, 128, 168, 168, 396, 396, 407, 407, 410, 410, 412, 412, 430, 430, 440, 440, 450, 450, 465, 465, 473, 473, 484, 484, 609, 609, 609, 609, 618, 618, 620, 620, 638, 638, 658, 658, 1021, 1021, 1024, 1024, 1105, 1105, 1109, 1109, 1132, 1132, 1146, 1146, 1195, 1195, 1212, 1212], "q = (0, 1/2, 0)": [28, 28, 42, 42, 48, 48, 49, 49, 54, 54, 61, 61, 61, 61, 70, 70, 75, 75, 80, 80, 101, 101, 110, 110, 116, 116, 118, 118, 133, 133, 140, 140, 176, 176, 177, 177, 394, 394, 397, 397, 412, 412, 414, 414, 420, 420, 432, 432, 452, 452, 455, 455, 476, 476, 483, 483, 603, 603, 605, 605, 621, 621, 627, 627, 646, 646, 647, 647, 1021, 1021, 1022, 1022, 1120, 1120, 1134, 1134, 1138, 1138, 1148, 1148, 1173, 1173, 1193, 1193], "q = (1/2, 1/2, 0)": [46, 46, 46, 46, 52, 52, 52, 52, 53, 53, 53, 53, 63, 63, 63, 63, 74, 74, 74, 74, 107, 107, 107, 107, 118, 118, 118, 118, 132, 132, 132, 132, 177, 177, 177, 177, 396, 396, 396, 396, 412, 412, 412, 412, 427, 427, 427, 427, 452, 452, 452, 452, 484, 484, 484, 484, 604, 604, 604, 604, 623, 623, 623, 623, 645, 645, 645, 645, 1021, 1021, 1021, 1021, 1124, 1124, 1124, 1124, 1138, 1138, 1138, 1138, 1190, 1190, 1190, 1190]}, "dispersion_cm-1": {"(ζ, 0, 0)": {"ζ = 0": [-40, -40, 0, 0, 0, 37, 41, 41, 46, 50, 50, 54, 56, 59, 60, 62, 63, 64, 69, 76, 83, 88, 91, 97, 107, 110, 112, 117, 120, 124, 127, 135, 140, 141, 171, 188, 391, 398, 404, 409, 410, 413, 415, 423, 425, 427, 434, 436, 444, 448, 464, 465, 469, 473, 474, 487, 608, 608, 609, 610, 613, 620, 621, 623, 631, 646, 656, 665, 1019, 1022, 1023, 1025, 1104, 1106, 1109, 1109, 1124, 1129, 1165, 1166, 1179, 1183, 1204, 1225], "ζ = 1/4*": [-40, -40, 17, 19, 30, 36, 41, 42, 46, 48, 49, 57, 58, 58, 61, 62, 64, 64, 70, 77, 83, 83, 87, 98, 102, 106, 111, 113, 120, 122, 130, 135, 142, 143, 174, 185, 392, 397, 405, 408, 411, 414, 416, 422, 426, 427, 434, 436, 445, 445, 465, 465, 473, 473, 474, 485, 608, 608, 610, 610, 615, 620, 621, 622, 632, 643, 658, 664, 1019, 1021, 1023, 1025, 1104, 1106, 1109, 1109, 1125, 1128, 1156, 1156, 1187, 1196, 1202, 1221], "ζ = 1/3*": [-40, -40, 23, 24, 33, 39, 40, 45, 47, 48, 50, 58, 58, 58, 60, 60, 64, 65, 70, 78, 81, 82, 83, 98, 101, 106, 110, 111, 120, 121, 131, 135, 143, 144, 175, 184, 393, 396, 405, 407, 412, 414, 418, 422, 426, 427, 434, 436, 445, 446, 465, 465, 473, 473, 476, 484, 608, 608, 610, 610, 616, 620, 621, 621, 633, 641, 659, 663, 1020, 1021, 1024, 1025, 1104, 1105, 1109, 1109, 1126, 1128, 1153, 1153, 1191, 1200, 1202, 1219], "ζ = 1/2": [-40, -40, 30, 30, 32, 32, 48, 48, 49, 49, 55, 55, 58, 58, 60, 60, 64, 64, 72, 72, 79, 79, 88, 88, 106, 106, 107, 107, 120, 120, 134, 134, 144, 144, 179, 179, 395, 395, 406, 406, 413, 413, 420, 420, 426, 426, 434, 434, 445, 445, 465, 465, 473, 473, 480, 480, 608, 608, 610, 610, 618, 618, 621, 621, 636, 636, 661, 661, 1020, 1020, 1024, 1024, 1105, 1105, 1109, 1109, 1127, 1127, 1150, 1150, 1197, 1197, 1212, 1212]}, "(0, ζ, 0)": {"ζ = 0": [-40, -38, 0, 0, 0, 37, 41, 41, 46, 50, 50, 54, 56, 59, 60, 62, 63, 64, 69, 72, 83, 88, 91, 101, 107, 110, 111, 117, 124, 125, 127, 135, 140, 141, 170, 188, 391, 398, 403, 404, 410, 413, 415, 423, 427, 429, 433, 436, 444, 448, 465, 467, 469, 473, 474, 504, 608, 608, 610, 612, 613, 620, 620, 621, 631, 639, 656, 665, 1019, 1022, 1023, 1025, 1106, 1109, 1109, 1124, 1129, 1140, 1165, 1166, 1171, 1183, 1195, 1204], "ζ = 1/4*": [11, 20, 28, 30, 34, 42, 46, 48, 51, 52, 54, 56, 58, 61, 64, 65, 68, 72, 84, 86, 88, 97, 104, 109, 110, 117, 120, 121, 125, 129, 140, 143, 149, 153, 160, 181, 391, 393, 400, 405, 409, 413, 419, 419, 425, 427, 429, 437, 442, 449, 458, 462, 474, 476, 479, 496, 601, 601, 606, 611, 619, 621, 622, 630, 636, 639, 654, 658, 1020, 1022, 1022, 1023, 1114, 1117, 1122, 1125, 1130, 1142, 1156, 1159, 1173, 1183, 1186, 1199], "ζ = 1/2": [28, 28, 42, 42, 48, 48, 49, 49, 54, 54, 61, 61, 61, 61, 70, 70, 75, 75, 80, 80, 101, 101, 110, 110, 116, 116, 118, 118, 133, 133, 140, 140, 176, 176, 177, 177, 394, 394, 397, 397, 412, 412, 414, 414, 420, 420, 432, 432, 452, 452, 455, 455, 476, 476, 483, 483, 603, 603, 605, 605, 621, 621, 627, 627, 646, 646, 647, 647, 1021, 1021, 1022, 1022, 1120, 1120, 1134, 1134, 1138, 1138, 1148, 1148, 1173, 1173, 1193, 1193]}, "(0, 0, ζ)": {"ζ = 0": [-40, -40, 0, 0, 0, 37, 41, 41, 46, 50, 50, 56, 56, 59, 60, 63, 63, 64, 69, 72, 76, 88, 91, 106, 109, 110, 111, 117, 120, 124, 127, 135, 140, 141, 170, 188, 391, 398, 403, 404, 409, 410, 415, 423, 423, 433, 436, 444, 448, 450, 464, 465, 467, 473, 474, 498, 608, 608, 609, 610, 613, 620, 621, 623, 631, 639, 656, 665, 1019, 1022, 1023, 1025, 1104, 1106, 1109, 1109, 1129, 1140, 1165, 1166, 1177, 1195, 1198, 1204], "ζ = 1/4*": [-26, -16, 19, 27, 34, 36, 42, 45, 47, 50, 51, 55, 59, 60, 60, 63, 63, 68, 71, 73, 75, 86, 91, 100, 107, 110, 114, 120, 121, 124, 125, 131, 133, 149, 160, 182, 392, 396, 405, 406, 408, 411, 414, 417, 429, 433, 439, 443, 446, 449, 464, 465, 472, 473, 474, 493, 608, 609, 609, 610, 613, 618, 621, 624, 632, 637, 657, 664, 1019, 1022, 1023, 1024, 1104, 1106, 1109, 1109, 1131, 1138, 1164, 1166, 1182, 1194, 1198, 1202], "ζ = 1/2": [18, 18, 35, 35, 46, 46, 47, 47, 48, 48, 53, 53, 60, 60, 60, 60, 67, 67, 76, 76, 76, 76, 101, 101, 106, 106, 115, 115, 123, 123, 126, 126, 138, 138, 166, 166, 393, 393, 407, 407, 411, 411, 412, 412, 433, 433, 442, 442, 447, 447, 464, 464, 474, 474, 483, 483, 608, 608, 609, 609, 615, 615, 623, 623, 635, 635, 661, 661, 1021, 1021, 1024, 1024, 1105, 1105, 1109, 1109, 1135, 1135, 1165, 1165, 1189, 1189, 1199, 1199]}}, "density_of_states": {"bin_width_cm-1": 100, "percent_of_modes": [25, 17, 0, 3, 21, 0, 14, 0, 0, 0, 5, 13, 1], "percent_imaginary": 1.0}, "mean_frequency_cm-1": null, "zero_point_energy_meV_per_atom": null, "vibrational_entropy_J_per_K_mol_atoms": null, "isochoric_heat_capacity_J_per_K_mol_atoms": null}, "ground_state": {"method": "r²SCAN", "program": "our DFT code", "energy_above_hull_meV_per_atom": 0, "magnetic_order": "none"}, "notes_on_the_results": {"notes": ["There are imaginary modes at 4 of the 8 wavevectors that were calculated. The lowest calculated mode is 40i cm⁻¹ at q = (1/2, 0, 0). It has 96% of its kinetic energy on O. O moves furthest. So the crystal would distort at 0 K, unless zero-point motion prevents it. Heat can make such a structure stable, which harmonic phonons can't show.", "The sums over the modes don't count as values, since they need every mode to be real. With every imaginary mode, which is 1.0% of all, taken as a real one of the same size, the sums over the zone give a mean frequency of 442 cm⁻¹, a zero-point energy of 82.3 meV per atom, and at 298 K an entropy of 25.3 and a heat capacity of 17.1 J/(K·mol of atoms). The lowest gap in the spectrum runs from 188 to 391 cm⁻¹."]}, "run_times": {"this_property": ["Our DFT code, r²SCAN single point (28 atoms, 32 k-points): 22 s on 4 vCPUs (AMD EPYC).", "Our DFT code, r²SCAN single point, 109 runs: from 7 s (28 atoms, 32 k-points) to 25 s (56 atoms, 16 k-points) on 16 vCPUs (AMD EPYC), summing to 28 min.", "Our DFT code, r²SCAN DFPT permittivity and Born charges with their ground state (28 atoms, 24 k-points, further k-points of its own for the field's response): 15 s on 16 vCPUs (AMD EPYC).", "phonopy, phonon spectrum and thermal properties from given force constants (28 atoms): 5 s on 4 vCPUs (AMD EPYC).", "phonopy, phonon density of states from given force constants (28 atoms): 3 s on 4 vCPUs (AMD EPYC).", "phonopy, phonon dispersion from given force constants (28 atoms): 2 s on 4 vCPUs (AMD EPYC).", "Together these used 7.6 vCPU-hours."]}}